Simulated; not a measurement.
{"step": "O2* → 2 O*", "covered_by": "PhEt*, 3 in the cell, or 1.8 a nm²", "abbreviations": {"PhEt": "ethylbenzene, C8H10"}, "face": "Ru(10-15)", "about": "Part of a network of reactions for the thermal atomic layer deposition of Ru on itself. The slab was cut from the crystal at rev-vdW-DF2's lattice (a = 2.711, c = 4.276 Å), and is 7.2 Å thick, with its lowest 50% of atoms held. It has narrow (0001) terraces, between steps of both close-packed sorts. In rev-vdW-DF2's tests of this slab with Cl, CO and an adatom, a finer k-mesh than the energies' moved an energy of adsorption by up to 0.01 eV (0.6%), a wider cell (where the site was the same) by 0.01 eV (0.6%), and more held layers by 0.13 eV (7.0%), where the percentages are of those energies' mean size.", "method": "Plane-wave PAW DFT in our DFT code. rev-vdW-DF2 made the structures and vibrations, from starts that learned potentials proposed, and r²SCAN+rVV10, optB88-vdW and RPBE are single points on those structures. optB88-vdW is close kin to rev-vdW-DF2, so their agreement shows little. RPBE has no dispersion, so it binds large fragments too weakly, to the slab and to each other. A star marks what is adsorbed. Energies are electronic, with no zero-point energy unless they say so. PET-MAD ran with D3 dispersion. The slab is Ru100, with its lowest 50 atoms held, in a cell of 1.69 nm² by 25 Å, with a dipole correction. Its k-mesh is 2×2 shifted for structures and 2×2 shifted for energies, which are extrapolated from a Gaussian smearing of 0.2 eV. Each energy had a search for lower electronic states. rev-vdW-DF2's also tested for a magnet, and the other methods have spin only where it found one. In a bond or a structure the slab's atoms are marked (s) and the layer's (l), and z is from the slab's highest atom under the layer alone. Atoms count as bonded within 1.22 times the sum of their covalent radii plus 0.1 Å, and hollows of different stacking aren't told apart. Wavenumbers are with the slab held still, so by the reduced mass the stretch of a bond to one of its atoms is too low, by up to about half where that atom is much the lighter. The layer is held still too, so the stretch of a heavy atom's bond to one of its light atoms can be several times too low. The layer's copies are spectators, and whatever the equation names is added to them. Every structure has that same count, which stay whole on the slab but are arranged anew, and its energy is taken against the layer alone, as its own search arranged it, which needn't be the lowest way. What is added can squeeze the spectators into the rest of a small cell, which can cost more than on a wide face at this coverage. Only a metal atom that is added, bare or in a complex, may bond to spectators, and not if one of its ligands is their like. Any other bond to one counts as another species, and so as another step. Whether such a layer would form, or last at a process's temperature, isn't tested here. Each reactant and product is at its lowest found, in a cell of its own with the whole layer. But O2* was sought by landing the free molecule, so a lower form may lie behind a barrier. A path may pass through such a form, and the values still count from the given one.", "the_layer_alone_in_rev-vdW-DF2": {"copies_by_their_bonds": {"C to 1 Ru (×6)": 2, "C to 1 Ru (×5)": 1}}, "search": "The learned potential PET-MAD began 18 scans and 40 guesses with the bonds half made, tried tops in 112 further arrangements of the spectators, and refined the lowest. DFT tried 4 of its lowest paths, and a lower one may exist. Moves between sites, of the spectators too, are taken to be faster than the step.", "known_errors": ["Against 15 barriers of small molecules on Ru, Rh, Ir and NiAl, derived from measurements (three are those of functionals that match molecular beams, one of them RPBE), the mean absolute error was 0.41 eV (46% of the mean size) in rev-vdW-DF2, 0.50 (55%) in r²SCAN+rVV10, 0.35 (39%) in optB88-vdW and 0.16 (18%) in RPBE. On average rev-vdW-DF2 put the 7 from the gas 0.56 eV (77%) too low, the 5 splittings on the surface 0.29 eV (31%) too low and the 3 recombinations 0.28 eV (22%) too high. In rev-vdW-DF2, 29 differences between them of over 0.2 eV (0.87 on average) were 58% off, and 86% had the right sign. So rev-vdW-DF2 missed our pass mark (0.2 eV and 25%, with differences under 50% off and 85% right in sign). RPBE met it. Trends between faces are barely tested. No measured case had a halogen, a precursor or a large ligand, or was on Mo or a silicide.", "That check is of clean faces. Among spectators only two values were checked, water's binding among O on Ru and CO's barrier to burning among O on Rh (with 0.44 of a layer, against the measured 0.5), and the mean absolute error was 0.18 eV (20% of the mean size) in rev-vdW-DF2, 0.33 (37%) in r²SCAN+rVV10, 0.18 (21%) in optB88-vdW and 0.27 (30%) in RPBE. These are too few for a pass.", "A lower arrangement may exist. A fragment that is no step's reactant has seldom had such a start.", "Of 161 random states and tops on covered faces, a search twice as long from another seed found one lower by over 0.1 eV for 29 (18%), by 1.12 eV at most, and only a higher one for 25. It found one for 1 of the 2 that had none.", "In 14 random cases with no spin in the narrower cells, VASP's r²SCAN+rVV10 gave the saddles' heights over their two ends within 0.008 eV of this program's on average (1.0% of their mean size), and 0.04 eV at worst."], "outcome": "On the lowest proposed path DFT found no saddle, and its start relaxed straight to the products. The top is no stationary point: DFT relaxed it with its reacting coordinates held where PET-MAD's path was highest, and with springs on any other bond within the adsorbate that was about to part.", "reaction_energy_eV": {"covered": {"rev-vdW-DF2": -6.31, "r²SCAN+rVV10": -6.45, "optB88-vdW": -6.2, "RPBE": -6.03, "range": "0.42 eV, 7% of their mean size (0.25 eV without RPBE)", "signs": "agree"}, "clean": {"rev-vdW-DF2": -3.57, "r²SCAN+rVV10": -3.83, "optB88-vdW": -3.57, "RPBE": -3.41}}, "in_rev-vdW-DF2": {"apart": {"O2*": "it lies clear of the slab", "O*": "O to 2 Ru"}, "along_the_path": {"top": {"eV_against_the_top_on_the_structures_mesh": 0.0, "parting_O1–O2_Å": 1.5, "bonded": "O to 1 Ru (×2)"}, "after": {"eV_against_the_top_on_the_structures_mesh": -1.66, "parting_O1–O2_Å": 2.94, "bonded": "O to 1 Ru (×2)"}}, "at_the_top": {"bonds_to_the_slab_Å": {"O1–Ru(s)": [1.89], "O2–Ru(s)": [1.9]}, "own_bonds_Å": {"O1–O2": 1.5}, "bader_charge_e": -0.93, "bader_charges_e": {"O1": -0.47, "O2": -0.47}, "work_function_eV": {"the_layer_alone": 3.6, "with_it": 3.8}, "wavenumbers_cm-1": "215i 106 222 245 515 537", "to_the_nearest_spectators_Å": ["O2–H(l) 2.30", "O1–H(l) 2.87", "O2–H(l) 4.20"], "structure_Å": "O1 0.00 0.00 1.77; O2 0.76 -1.29 1.79; Ru(s) 0.02 0.69 0.01; Ru(s) 1.37 -1.66 0.03; H(l) -0.85 -2.90 1.44; H(l) 0.54 2.79 2.13; H(l) 4.06 1.25 1.26"}}, "notes": ["O2* is bound differently on the clean face (O to 1 Ru (×2)), so the two faces' values are of unlike states.", "Some of the clean face's values are from a cell of another width.", "Where a top lies below the reactants or the products, the barrier is only the rise to the higher of those."], "doubts": ["The barrier to getting through the layer from the gas has no estimate here, and may be what limits this step.", "Some of these results are doubtful; see the notes after them."], "notes_on_the_results": {"doubts": ["In rev-vdW-DF2 4 of 5 starts of O2* didn't stay as they were. The lowest of those became 2 O*, 5.50 eV below the given state, which may be short-lived.", "On PET-MAD 28 of 56 starts of O2* broke up, so it may split where it reaches the slab, as most of those starts put it in a ready hole in the layer. Its state is only the lowest that stayed whole.", "In rev-vdW-DF2 2 of 3 starts of O2* on the clean face didn't stay as they were. The lowest of those became 2 O*, 2.82 eV below the given state, which may be short-lived.", "On PET-MAD 13 of 40 starts of O2* on the clean face broke up, so it may split as it lands. Its state is only the lowest that stayed whole."]}, "run_times": ["a search for a fragment's layers with the learned potential PET-MAD (190 atoms): 4,506 s on 16 vCPUs (AMD EPYC).", "anneals by molecular dynamics, and relaxations with a learned potential, and not DFT (154 atoms): 36 s on one shared H100.", "relaxations with a learned potential, and not DFT (154 atoms): 2 s on one shared H100.", "rev-vdW-DF2 relaxation of a slab in our DFT code, 4 runs (154 atoms): 622 to 1,296 s each on 16 vCPUs (AMD EPYC).", "rev-vdW-DF2 single point on a slab in our DFT code, with a search for lower electronic states, 4 runs (154 to 156 atoms): 62 to 1,140 s each on 16 vCPUs (AMD EPYC).", "a search for a fragment's poses with the learned potential PET-MAD (102 atoms): 340 s on 16 vCPUs (AMD EPYC).", "a search for a step's saddles with the learned potential PET-MAD, 2 runs (102 to 156 atoms): 1,234 to 3,682 s each on 16 vCPUs (AMD EPYC, Intel Xeon).", "a search for a fragment's poses among spectators with the learned potential PET-MAD (156 atoms): 1,014 s on 16 vCPUs (AMD EPYC).", "rev-vdW-DF2 search for a saddle and its ends in our DFT code, with the learned potential PET-MAD choosing the steps (156 atoms): 5,225 s on 16 vCPUs (Intel Xeon).", "r²SCAN+rVV10 single point on a slab in our DFT code, with a search for lower electronic states, 2 runs (154 to 156 atoms): 461 to 923 s each on 16 vCPUs (AMD EPYC, Intel Xeon).", "optB88-vdW single point on a slab in our DFT code, with a search for lower electronic states, 2 runs (154 to 156 atoms): 121 to 246 s each on 16 vCPUs (AMD EPYC, Intel Xeon).", "RPBE single point on a slab in our DFT code, with a search for lower electronic states, 2 runs (154 to 156 atoms): 175 to 196 s each on 16 vCPUs (Intel Xeon).", "rev-vdW-DF2 force constants of an adsorbate by finite differences in our DFT code (156 atoms): 455 s on 16 vCPUs (AMD EPYC)."]}